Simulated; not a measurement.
{"formula": "Sb2TeSe2", "space_group": "R3m", "property": "point defect", "of": {"defect": "Se on Sb's site", "site": ["Sb", "3a", 0, 0, 0]}, "method": {"name": "HSE06 supercell at one k-point, with the atoms held where r²SCAN+rVV10 left them after a search in PBEsol, and corrected for its size", "program": "VASP 6.6.1, with our DFT code for the band gap and the permittivities, our DFT code for the step to the valence-band top, and pydefect 0.10.1 for the correction", "known_error": "This sort of defect wasn't checked systematically, but donors' levels deeper than 0.1 eV were 0.3 eV from measured ones on average, and anion vacancies' 0.5 eV. Any check of this hybrid's levels against measurement, here or in the notes, used r²SCAN's step from the supercell's highest filled level to the valence-band top. None was repeated with the hybrid's own step, which is used here. That step is calculated in our DFT code, and is taken to be the same in VASP."}, "notes": ["Only the nearest neighbours are listed, so longer bonds may be left out.", "The remaining notes are on the crystal's structure and ground state.", "The ground state's two gaps alone don't show whether spin–orbit coupling has inverted the bands.", "Without spin–orbit coupling, a narrow gap in r²SCAN+rVV10 of a compound of Sb, Te, Hg or Tl can be too wide as well as too narrow.", "With spin–orbit coupling a gap in r²SCAN+rVV10 is usually too narrow, unless the bands are inverted, so it needn't be nearer the real one than the gap without."], "caution": "Some of these results are doubtful; see the notes after them.", "structure": {"cell": {"a": 4.116, "c": 29.679}, "sites": [["Sb", "3a", 0, 0, 0], ["Sb", "3a", 0, 0, 0.2097], ["Te", "3a", 0, 0, 0.3928], ["Se", "3a", 0, 0, 0.6041], ["Se", "3a", 0, 0, 0.8258]], "relaxed_in": "r²SCAN+rVV10", "starting_structure": "a calculated one from the Materials Project"}, "values": {"host_band_gap_eV": 0.64, "stable_charges": [0, -1], "transition_levels": [{"charges": "0/-1", "above_valence_band_eV": 0.16, "below_conduction_band_eV": 0.49}]}, "ground_state": {"method": "r²SCAN+rVV10", "program": "our DFT code", "energy_above_hull_meV_per_atom": 9, "magnetic_order": "none"}, "notes_on_the_results": {"notes": ["Charges from +1 to −1 were calculated, in a supercell of 50 atoms whose images lie 10.9 Å apart. There, at one mean-value k-point, away from Γ, VASP relaxed ten defect structures with PBEsol, and then, with r²SCAN+rVV10, the best at each charge that the defect held. A relaxation stops, often at its first step in the second functional, once it is predicted to gain under 4 meV more in the first or 8 meV in the second, and that gain is counted. One that runs out of steps may have up to 50 meV left. The size correction (after Kumagai and Oba) uses a static permittivity of 21 to 189 by axis. Of two sites it is on the one that is lowest at a charge of +1, by 0.40 eV in PBEsol. Its other charges were started only there, and on another site its levels may differ.", "VASP then ran HSE06 on three of the defect's structures and on the perfect cell, with the atoms held. Those are the states that were stable in r²SCAN or might become so, and the hybrid hasn't tested any other charge. The valence-band top is the perfect cell's highest level, moved by HSE06's own step from its k-point to the true top, and the gap of 0.6 eV is HSE06's by our DFT code. These values leave out spin–orbit coupling, which narrows the ground state's gap by 0.33 eV. The step from the perfect cell's highest filled level to the valence-band top is 0.21 eV, by two HSE06 runs in our DFT code on r²SCAN+rVV10's structures: the perfect supercell at its one k-point, and the crystal's own cell on a k-mesh. Having only one k-point shifts that level, usually downwards through the exact exchange, and counting the step from it cancels that error.", "As the Fermi level rises through the gap, the defect's charge goes from 0 to −1. (0/−1) lies 0.16 eV above the valence-band top and 0.49 eV below the conduction-band bottom. No positive state was found to be stable in the gap (though the crossing (+1/0) lies only 0.01 eV inside the valence band).", "Counting from the valence-band top, the study from r²SCAN+rVV10's energies, in the same gap, has (+1/0) at 0.11 eV; (0/−1) at 0.27 eV.", "At a charge of 0, with one unpaired electron and 72% of the atoms' spin on one Te and one Se, it has 3 Te at 2.61 to 3.16 Å, where Sb had 3 Te at 2.96 Å and 3 Se at 3.02 Å, and lies 0.5 Å off the site. At a charge of −1, it has 2 Te at 2.59 Å and 1 Se at 3.21 Å, where Sb had 3 Te at 2.96 Å and 3 Se at 3.02 Å, and lies 0.6 Å off the site.", "The remaining notes are on the crystal's structure and ground state.", "Learned potentials relaxed some other structures of this formula and put them higher, and DFT didn't calculate them, so one may still be lower."]}, "run_times": {"this_property": ["Our DFT code, r²SCAN single point, 2 runs (5 atoms): 7 s (100 k-points) and 10 s (338 k-points) on 4 vCPUs (AMD EPYC).", "Our DFT code, r²SCAN single point with band energies, 4 runs (5 atoms): from 7 s (144 k-points, bands at 4 k-points) to 17 s (200 k-points, bands at 104 k-points) on 4 vCPUs (AMD EPYC), summing to 45 s.", "Our DFT code, HSE06 single point with band energies (5 atoms, 121 k-points, bands at 8 k-points): 1.9 min on 16 vCPUs (AMD EPYC).", "Our DFT code, r²SCAN DFPT Γ-point phonons, permittivity and Born charges with their ground state (5 atoms, 338 k-points, 3,267-point k-mesh for the density and further k-points of its own for the field's response): 74 s on 16 vCPUs (AMD EPYC).", "pydefect, finite-size charge corrections, 11 runs: 2 to 5 s each on 4 vCPUs, summing to 35 s.", "Our DFT code, HSE06 single point of the perfect supercell for the step to the valence-band top (50 atoms, 1 k-point): 18 s on 16 vCPUs (Intel Xeon).", "Our DFT code, HSE06 single point with band edges for the step to the valence-band top (5 atoms, 147 k-points): 13 s on 16 vCPUs (Intel Xeon).", "Its runs, timed or not, include those on the perfect crystal, and the semilocal search for the defect's structures."]}}